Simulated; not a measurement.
{"formula": "AgZnGa2", "space_group": "P4/mmm", "property": "relaxed structure and formation energy", "method": {"name": "r²SCAN", "program": "dft", "known_error": "On alloys and other crystals with few anions or none in our tests, it missed measured formation enthalpies by 0.05 eV per atom and volumes by 1.5% on average. Its competing phases and elements may have used any of our builds. Put on one zero, their energies agreed within 0.13 meV per atom in nine of ten, but about one magnetic run in fifty ended in another state."}, "notes": ["A learned potential took the relaxation's first steps, and DFT finished it. No distortion of lower symmetry was looked for, except any that an order of spins or orbitals brings, so the crystal may be unstable against one.", "The hull is built from a list of measured and predicted phases of these elements, in the same method. Most of those were relaxed by a learned potential and then loosely by DFT, which in a few left the potential's cell as it was.", "In our tests the cohesive energies of 22 transition metals missed by 0.4 eV per atom on average, and a compound carries its elements' errors in proportion.", "The states at the Fermi level are averaged over about 0.1 eV.", "The formation energy is relative to fcc Ag, hcp Zn and α-Ga.", "Our list of phases has no other structure of this formula, so none was compared."], "values": {"formation_energy_eV_per_atom": 0.106, "energy_above_hull_meV_per_atom": 132, "cohesive_energy_eV_per_atom": 2.4, "band_gap_eV": 0.0, "states_at_fermi_level_per_eV_per_atom": 0.3, "unenhanced_sommerfeld_coefficient_mJ_per_K2_per_mol_of_atoms": 0.72, "density_g_per_cm3": 7.84, "volume_Å3_per_atom": 16.55, "magnetic_order": "none", "dimensions_of_bonding": 3, "is_polar": false, "nearest_neighbours_Å": {"Ag–Zn": 2.84, "Ga–Ga": 2.84}, "neighbours": {"Ag": "4 Zn at 2.84 Å and 8 Ga at 2.87 Å [cuboctahedron]", "Zn": "4 Ag at 2.84 Å and 8 Ga at 2.87 Å [cuboctahedron]", "Ga": "4 Ga at 2.84 Å, 4 Ag at 2.87 Å and 4 Zn at 2.87 Å [cuboctahedron]"}, "lowest_mixture_of_other_formulas": [{"formula": "Ga", "share_of_atoms": 0.489}, {"formula": "Ag6Zn7", "space_group": "R-3m", "share_of_atoms": 0.443, "formation_energy_eV_per_atom": -0.052, "structure_is_from": "Alexandria"}, {"formula": "Ag4ZnGa", "space_group": "Pnma", "share_of_atoms": 0.068, "formation_energy_eV_per_atom": -0.036, "structure_is_from": "Alexandria"}], "energy_above_that_mixture_meV_per_atom": 132}, "structure": {"cell": {"a": 4.017, "c": 4.102}, "sites": [["Ag", "1a", 0, 0, 0], ["Zn", "1c", 0.5, 0.5, 0], ["Ga", "2e", 0, 0.5, 0.5]], "relaxed_in": "r²SCAN", "before_relaxation": {"source": "a calculated one from the Alexandria database", "space_group": "P4/mmm", "cell": {"a": 4.075, "c": 4.145}, "sites": [["Ag", "1a", 0, 0, 0], ["Zn", "1c", 0.5, 0.5, 0], ["Ga", "2e", 0, 0.5, 0.5]]}}, "notes_on_the_results": {"notes": ["No lower state came from starting with parallel spins."]}, "run_times": {"relaxation_and_ground_state": ["The learned potential PET-MAD, first guess at the structure, which DFT may not use (4 atoms): 10 s on 4 vCPUs (Intel Xeon).", "r²SCAN single point, 4 runs (4 atoms): from 6 s (432 k-points, light settings) to 9 s (432 k-points, spin-polarised, light settings) on 4 vCPUs (Intel Xeon), summing to 31 s.", "r²SCAN relaxation (4 atoms, 588 k-points, 5 steps): 10 s on 4 vCPUs (Intel Xeon).", "r²SCAN relaxation (4 atoms, 3,136 k-points, 5 steps): 14 s on 16 vCPUs (Intel Xeon).", "r²SCAN single point with band energies (4 atoms, 640 k-points, bands at 283 k-points): 12 s on 4 vCPUs (Intel Xeon).", "Together these used 7.9 vCPU-minutes."]}}